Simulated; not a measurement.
{"formula": "C18H16CoN6O2S2", "space_group": "P-1", "property": "relaxed structure and formation energy", "method": {"name": "r²SCAN+rVV10", "program": "dft", "known_error": "On molecular and organic crystals with hydrogen in our tests, none with a Hubbard U, it put 14 formation energies 0.1 eV per atom below their measured enthalpies, and made volumes 5% too small, on average. Its competing phases and elements may have used any of our builds. Put on one zero, their energies agreed within 0.13 meV per atom in nine of ten, but about one magnetic run in fifty ended in another state."}, "notes": ["The hull is built from a list of measured and predicted phases of these elements, in the same method. Most of those were relaxed by a learned potential and then loosely by DFT, which in a few left the potential's cell as it was.", "In our tests the cohesive energies of 22 transition metals missed by 0.4 eV per atom on average, and a compound carries its elements' errors in proportion.", "The formation energy leaves out zero-point energy, which matters with so much hydrogen.", "An organic compound can lie far above the hull and still keep, since its bonds change only over high barriers.", "The groups are judged by their atoms' distances, and leave out bonds to metals.", "A label such as C1 counts that element's sites, in the structure's order.", "Our list of phases has no other structure of this formula, so none was compared.", "Without a U, the gap in r²SCAN+rVV10 of a compound with moments on an open d shell can be several times too narrow.", "r²SCAN+rVV10 can choose the wrong magnetic order, or give one to a crystal that really has none."], "caution": "Some of these results are doubtful; see the notes after them.", "values": {"formation_energy_eV_per_atom": -0.096, "energy_above_hull_meV_per_atom": 227, "cohesive_energy_eV_per_atom": 5.02, "band_gap_eV": 1.45, "gap_is_direct": false, "least_direct_gap_eV": 1.46, "density_g_per_cm3": 1.7, "volume_Å3_per_atom": 10.21, "magnetic_order": "ferromagnetic", "kind_of_order_is_decided_in_this_method": false, "net_moment_μB_per_formula_unit": 3.0, "covalent_groups_of_non_metals_per_formula_unit": {"C16H16N4O2": 1, "CNS": 2}, "dimensions_of_bonding": 2, "is_polar": false, "nearest_neighbours_Å": {"C–H": 1.08, "C–N": 1.18, "C–O": 1.25, "C–C": 1.38, "C–S": 1.61, "Co–N": 2.0}, "neighbours": {"Co": "4 N (2 at 2.00 and 2 at 2.15 Å) and 2 O at 2.20 Å [CoN₄O₂ octahedron]", "C1 and C3": "2 H at 1.09 Å (108 to 109° apart), 1 N at 1.46 Å and 1 C at 1.52 Å (N–C–C 110°)", "C2": "1 N at 1.18 Å and 1 S at 1.61 Å (N–C–S 179°)", "C4 and C9": "1 H at 1.08 Å, 1 N at 1.34 Å and 1 C at 1.38 to 1.39 Å (N–C–C 123°)", "C5": "1 O at 1.25 Å, 1 N at 1.33 Å (O–C–N 123°) and 1 C at 1.49 Å", "C6 and C7": "1 H at 1.08 Å and 2 C at 1.38 to 1.39 Å (C–C–C 118 to 119°)", "C8": "3 C (2 at 1.39 and 1 at 1.49 Å)", "O": "1 C at 1.25 Å and 1 Co at 2.20 Å (C–O–Co 121°)", "N1": "1 C at 1.18 Å and 1 Co at 2.00 Å (C–N–Co 172°)", "N2": "3 C (1 at 1.33 and 2 at 1.46 Å)", "N3": "2 C at 1.34 Å (118° apart) and 1 Co at 2.15 Å", "H1, H2, H3, H4, H5, H6, H7 and H8": "1 C at 1.08 to 1.09 Å", "S": "1 C at 1.61 Å"}, "lowest_mixture_of_other_formulas": [{"formula": "C", "share_of_atoms": 0.359}, {"formula": "NH4CH2O2N", "space_group": "Ibam", "share_of_atoms": 0.244, "formation_energy_eV_per_atom": -0.731, "structure_is_from": "the Materials Project"}, {"formula": "(NH4)2S", "space_group": "Fm-3m", "share_of_atoms": 0.163, "formation_energy_eV_per_atom": -0.377, "structure_is_from": "OQMD"}, {"formula": "C3H6N6", "space_group": "P2_1/c", "share_of_atoms": 0.093, "formation_energy_eV_per_atom": -0.23}, {"formula": "NH3", "space_group": "P2_13", "share_of_atoms": 0.089, "formation_energy_eV_per_atom": -0.365, "structure_is_from": "the Materials Project"}, {"formula": "Co3S4", "space_group": "Fd-3m", "share_of_atoms": 0.052, "formation_energy_eV_per_atom": -0.559, "structure_is_from": "the Materials Project"}], "energy_above_that_mixture_meV_per_atom": 227}, "measured": ["Measured at 173 K: a = 7.741 Å, b = 7.894 Å, c = 9.801 Å, α = 101.08°, β = 102.26° and γ = 119.14° (Wilseck and LaDuca, Acta Crystallographica E, 2010; COD 2226172). The relaxed volume is 4.2% smaller. In the measured cell, the relaxed fractional coordinates put every atom within 0.27 Å of its measured place.", "Measured: volume 10.66 Å³/atom (173 K, diffraction)."], "structure": {"cell": {"a": 7.577, "b": 7.699, "c": 9.423, "alpha": 101.43, "beta": 99.26, "gamma": 117.08}, "sites": [["Co", "1a", 0, 0, 0], ["C", "2i", 0.0225, 0.853, 0.3955], ["C", "2i", 0.1729, 0.3798, 0.2931], ["C", "2i", 0.2087, 0.0483, 0.5067], ["C", "2i", 0.2201, 0.7612, 0.0546], ["C", "2i", 0.2492, 0.15, 0.7832], ["C", "2i", 0.3774, 0.721, 0.0977], ["C", "2i", 0.4012, 0.9188, 0.7756], ["C", "2i", 0.428, 0.115, 0.8161], ["C", "2i", 0.4318, 0.1067, 0.1761], ["O", "2i", 0.1963, 0.2122, 0.8929], ["N", "2i", 0.0946, 0.2348, 0.1847], ["N", "2i", 0.1532, 0.1149, 0.6403], ["N", "2i", 0.2454, 0.9501, 0.0915], ["H", "2i", 0.0226, 0.2734, 0.5559], ["H", "2i", 0.0586, 0.8105, 0.2917], ["H", "2i", 0.0677, 0.6409, 0.9836], ["H", "2i", 0.2517, 0.7864, 0.7108], ["H", "2i", 0.2591, 0.1717, 0.4552], ["H", "2i", 0.3367, 0.022, 0.5387], ["H", "2i", 0.3489, 0.5653, 0.062], ["H", "2i", 0.4471, 0.2574, 0.2041], ["S", "2i", 0.2797, 0.5757, 0.4429]], "relaxed_in": "r²SCAN+rVV10", "before_relaxation": {"source": "a measured one from the Crystallography Open Database", "space_group": "P-1", "cell": {"a": 7.741, "b": 7.894, "c": 9.801, "alpha": 101.08, "beta": 102.26, "gamma": 119.14}, "sites": [["Co", "1a", 0, 0, 0], ["C", "2i", 0.0284, 0.8688, 0.3955], ["C", "2i", 0.185, 0.3842, 0.2928], ["C", "2i", 0.2147, 0.0629, 0.5198], ["C", "2i", 0.2151, 0.7616, 0.0476], ["C", "2i", 0.2474, 0.1408, 0.7869], ["C", "2i", 0.3711, 0.7249, 0.0883], ["C", "2i", 0.3902, 0.914, 0.7775], ["C", "2i", 0.4251, 0.1093, 0.8219], ["C", "2i", 0.444, 0.1089, 0.1764], ["O", "2i", 0.1954, 0.1962, 0.8915], ["N", "2i", 0.1324, 0.2503, 0.185], ["N", "2i", 0.1507, 0.109, 0.6461], ["N", "2i", 0.2469, 0.95, 0.0887], ["H", "2i", 0.0121, 0.2492, 0.5719], ["H", "2i", 0.0682, 0.845, 0.3099], ["H", "2i", 0.0792, 0.6494, 0.9881], ["H", "2i", 0.256, 0.7996, 0.7172], ["H", "2i", 0.2651, 0.1781, 0.4837], ["H", "2i", 0.3294, 0.0438, 0.5522], ["H", "2i", 0.3411, 0.5915, 0.0564], ["H", "2i", 0.4696, 0.2406, 0.2075], ["S", "2i", 0.2537, 0.5678, 0.4419]]}}, "notes_on_the_results": {"notes": ["DFT reaches this structure both by itself and after a learned potential has taken the relaxation's first steps. No distortion of lower symmetry was looked for, except any that an order of spins or orbitals brings, so the crystal may be unstable against one.", "Another state ties with parallel spins, which are shown by convention.", "The strongest bonds, judged by their lengths, form layers, and the shortest contact between those is H–H at 2.05 Å. Between atoms other than H it is C–S at 3.35 Å.", "The formation energy is relative to ferromagnetic fcc Co (lower in r²SCAN+rVV10 than its usual form), graphite, O₂ molecules, N₂ molecules, H₂ molecules and orthorhombic S₈.", "The magnetic order is undecided, since the lowest states are too close to rank with confidence. The spins lie 7.6 Å or more apart and hardly couple, so they would be paramagnetic at all but the lowest temperatures.", "With one of its ions in another spin state, the crystal lies lower than in the state to which the values belong.", "The band gap is indirect, from the zone-boundary point k = (0, 0, 0.5) to the zone-boundary point k = (0.5, −0.5, 0.5). Both edges of the gap belong to the minority spin. The least direct gap within one spin lies at the zone-boundary point k = (0.5, −0.5, 0.5). Here k is in the reciprocal axes of the conventional cell."]}, "run_times": {"relaxation_and_ground_state": ["The learned potential PET-OMat, first guess at the structure, which DFT may not use (45 atoms): 18 s on 4 vCPUs (Intel Xeon).", "r²SCAN+rVV10 single point, 16 runs: from 7 s (45 atoms, 3×3×3 k-mesh, light settings) to 31 s (45 atoms, 18 k-points, spin-polarised) on 16 vCPUs (AMD EPYC), summing to 5.4 min.", "r²SCAN+rVV10 relaxation, 6 runs (spin-polarised): from 32 s (45 atoms, 3×3×3 k-mesh, 2 steps) to 2.1 min (90 atoms, 60 k-points, 2 steps) on 16 vCPUs (AMD EPYC), summing to 7.9 min.", "r²SCAN+rVV10 single point with band energies, 2 runs (45 atoms, 120 k-points, spin-polarised): 73 s (bands at 62 k-points) and 97 s (bands at 107 k-points) on 16 vCPUs (AMD EPYC).", "r²SCAN+rVV10 single point, 2 runs (45 atoms, 120 k-points, spin-polarised): 50 to 57 s each on 16 vCPUs (AMD EPYC).", "r²SCAN+rVV10 relaxation, 2 runs (45 atoms, spin-polarised): 49 s (120 k-points, 2 steps) and 69 s (3×3×3 k-mesh, 15 steps) on 16 vCPUs (AMD EPYC).", "Together these used 5.3 vCPU-hours."]}}